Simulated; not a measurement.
{"formula": "NaCuS2", "space_group": "Pnnm", "property": "spin–orbit splittings at the band edges", "method": {"name": "r²SCAN with spin–orbit coupling", "program": "dft", "known_error": "In our tests on 11 semiconductors with no atom heavier than tellurium, r²SCAN's split-off energies were typically 5% under the measured ones (in Carrier and Wei, arXiv:cond-mat/0403409), while its gaps are usually too narrow, and its spin splittings have had only one test against measurement (Sakano et al., arXiv:1205.3005)."}, "notes": ["The bands, and so the gap, were made self-consistent with spin–orbit coupling, with no atom moved.", "The crystal has an inversion, which with time reversal keeps every level twofold, so no band's spins are split.", "Coordinates of k are in the reciprocal axes of the conventional cell.", "The remaining notes are on the crystal's structure and ground state.", "r²SCAN puts Cu's and Ag's filled d levels too high, so such a compound's gap is typically 0.6 to 1.1 eV too narrow, and can close."], "structure": {"cell": {"a": 6.561, "b": 7.166, "c": 3.35}, "sites": [["Na", "2a", 0, 0, 0], ["Cu", "2d", 0, 0.5, 0.5], ["S", "4g", 0.1666, 0.3673, 0]], "relaxed_in": "r²SCAN", "starting_structure": "a calculated one from the Alexandria database"}, "values": {"r²SCAN_gap_without_the_coupling_eV": 1.01, "r²SCAN_gap_with_the_coupling_eV": 1.0, "valence_top_at": "Γ", "conduction_bottom_at": "near k = (0.36, 0, 0.22)", "valence_spin_splitting_meV": 0, "valence_spin_splitting_coefficient_α_eV_Å": 0, "conduction_spin_splitting_meV": 0, "conduction_spin_splitting_coefficient_α_eV_Å": 0}, "ground_state": {"method": "r²SCAN", "program": "dft", "energy_above_hull_meV_per_atom": 33, "magnetic_order": "none"}, "notes_on_the_results": {"notes": ["Without the coupling, the valence edge at Γ has three levels within 35 meV. With it, the second pair of levels there lies 25 meV lower than the first, and the third 53 meV lower. The closest fit to one threefold level has a split-off energy of 32 meV. That doesn't count as a value, since unrelated levels can fit so small an energy by chance.", "Without the coupling, the conduction edge isn't a threefold level that lies clear of the other bands, so it gets no split-off energy."]}, "run_times": {"this_property": ["r²SCAN+SOC single point with band energies (8 atoms, 60 k-points, with a search for the band edges over many further k-points): 8 s on 16 vCPUs (Intel Xeon)."]}}